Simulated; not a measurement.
{"series": "On the (110) face of a rutile difluoride, AlCl(CH₃)₂ hands one Cl to a metal atom, and leaves with one of the surface's halogen atoms", "what_changes": "the compound", "about": "These values are gathered from the members' own records, and the series may have further members that aren't given here. A pair of members is compared in the methods that have both. The methods disagree on it if two put it in opposite orders, each by more than any stated margin, and it's otherwise too close to tell if one is within that margin. Signs are counted likewise. A percentage is null where the mean size is within the margin. Agreement between methods doesn't show that they're right.", "quantities": [{"quantity": "the largest rise on the whole way from the reactants to the products, any desorption included, in eV", "methods_and_checks": ["A model of a step in thermal atomic layer etching. Materials and reagents are varied systematically, so this pair needn't be a known or workable etch. A star marks what is bound to the surface. Each gas is the one written molecule, though some would condense or form dimers, as those of Al and Ga do strongly. Plane-wave PAW DFT on slabs in the DFT code, with no zero-point terms. A learned potential proposed the structures, r²SCAN+rVV10 converged them, and any other method is a single point on those. This sort missed our check against the temperatures at which chlorosilanes begin to exchange Cl for F on fluoride powders, which tests only an order. Over 14 cases, the path's highest point over the free reagent in r²SCAN+rVV10 put 16 of 22 like pairs (73%) in the measured order, where the mark was 75% and chance gives 50%. No other reagent or sort of surface was tested. Si(CH₃)₄, which doesn't react, lay above SiCl₄ on 5 of the 5 fluorides that have both values, where the mark was 5 of 6. No single step's measured barrier was found. RPBE has no dispersion term, so can put a state that dispersion binds, as it does a large adsorbed molecule, far too high. The methods' agreement is therefore also counted without it. A search with twice the effort and another seed led DFT to a highest saddle or a product over 0.1 eV lower in 8 of 28 repeated cases (by up to 1.19 eV), and to another sort of outcome in 3. On bare oxides alone, it found a lower one in 4 of 7. "], "members": [{"member": "MgF₂", "note": "F* + AlCl(CH₃)₂ → Cl* + AlF(CH₃)₂. Al goes to a bridging F that isn't bonded to that Mg atom. Once the gas had left, the ligand moved to another atom. The path was followed only to where the leaving halogen is still bonded to the surface, so a saddle may follow, and the rise may be larger. In r²SCAN+rVV10 it is the leaving molecule's desorption (with any later settling of the surface), after the exchange, from the most strongly bound state that a separate search found, into which no path was calculated. Along the path alone it's 2.10 eV. No saddle was found on its path. Its own record lists a doubt.", "r²SCAN+rVV10": 2.29, "HSE06-D3(BJ)": 2.24, "rev-vdW-DF2": 1.95, "RPBE": 1.19, "ωB97M-V": 2.2}, {"member": "NiF₂", "note": "F* + AlCl(CH₃)₂ → Cl* + AlF(CH₃)₂. Al goes to a bridging F that isn't bonded to that Ni atom. Once the gas had left, the ligand moved to another atom. The path was followed only to where the leaving halogen is still bonded to the surface, so a saddle may follow, and the rise may be larger. In r²SCAN+rVV10 it is the leaving molecule's desorption (with any later settling of the surface), after the exchange, from the most strongly bound state that a separate search found, into which no path was calculated. Along the path alone it's 1.78 eV. No saddle was found on its path. Its own record lists a doubt.", "r²SCAN+rVV10": 2.33, "HSE06-D3(BJ)": 2.15, "rev-vdW-DF2": 1.92, "RPBE": 1.07}, {"member": "ZnF₂", "note": "F* + AlCl(CH₃)₂ → Cl* + AlF(CH₃)₂. Al goes to a bridging F of the same Zn atom. The Al–F bond is already made at the path's start, and its forming may have a barrier. In r²SCAN+rVV10 this path's own products lie 2.0 eV above the saddle. Its path ends far above the lowest product."}], "agreement": {"margin": 0.03, "all methods but RPBE": {"on_each_member's_sign": {"agree": 2, "disagree": 0}, "on_each_pair's_order": {"agree": 0, "disagree": 1}}, "all methods": {"on_each_member's_sign": {"agree": 2, "disagree": 0}, "on_each_pair's_order": {"agree": 0, "disagree": 1}}, "HSE06-D3(BJ) against r²SCAN+rVV10": {"on_each_member's_sign": {"agree": 2, "disagree": 0}, "on_each_pair's_order": {"agree": 0, "disagree": 1}, "mean_difference": -0.115, "mean_absolute_difference_as_percent_of_the_mean_size": 5.0, "mean_absolute_difference_in_changes_between_members_as_percent_of_their_mean_size": 325.0}, "rev-vdW-DF2 against r²SCAN+rVV10": {"on_each_member's_sign": {"agree": 2, "disagree": 0}, "on_each_pair's_order": {"agree": 0, "disagree": 0, "too_close_to_tell": 1}, "mean_difference": -0.375, "mean_absolute_difference_as_percent_of_the_mean_size": 16.2, "mean_absolute_difference_in_changes_between_members_as_percent_of_their_mean_size": 175.0}, "RPBE against r²SCAN+rVV10": {"on_each_member's_sign": {"agree": 2, "disagree": 0}, "on_each_pair's_order": {"agree": 0, "disagree": 1}, "mean_difference": -1.18, "mean_absolute_difference_as_percent_of_the_mean_size": 51.1, "mean_absolute_difference_in_changes_between_members_as_percent_of_their_mean_size": 400.0}}}, {"quantity": "the adsorption energy, in eV", "methods_and_checks": ["A model of a step in thermal atomic layer etching. Materials and reagents are varied systematically, so this pair needn't be a known or workable etch. A star marks what is bound to the surface. Each gas is the one written molecule, though some would condense or form dimers, as those of Al and Ga do strongly. Plane-wave PAW DFT on slabs in the DFT code, with no zero-point terms. A learned potential proposed the structures, r²SCAN+rVV10 converged them, and any other method is a single point on those. This sort missed our check against the temperatures at which chlorosilanes begin to exchange Cl for F on fluoride powders, which tests only an order. Over 14 cases, the path's highest point over the free reagent in r²SCAN+rVV10 put 16 of 22 like pairs (73%) in the measured order, where the mark was 75% and chance gives 50%. No other reagent or sort of surface was tested. Si(CH₃)₄, which doesn't react, lay above SiCl₄ on 5 of the 5 fluorides that have both values, where the mark was 5 of 6. No single step's measured barrier was found. RPBE has no dispersion term, so can put a state that dispersion binds, as it does a large adsorbed molecule, far too high. The methods' agreement is therefore also counted without it. A search with twice the effort and another seed led DFT to a highest saddle or a product over 0.1 eV lower in 8 of 28 repeated cases (by up to 1.19 eV), and to another sort of outcome in 3. On bare oxides alone, it found a lower one in 4 of 7. "], "members": [{"member": "MgF₂", "note": "F* + AlCl(CH₃)₂ → Cl* + AlF(CH₃)₂. The gas is bound as an adduct, by its Al to the surface's F. Once the gas had left, the ligand moved to another atom. Its own record lists a doubt.", "r²SCAN+rVV10": -1.97, "HSE06-D3(BJ)": -1.99, "rev-vdW-DF2": -1.68, "RPBE": -0.87, "ωB97M-V": -1.91}, {"member": "NiF₂", "note": "F* + AlCl(CH₃)₂ → Cl* + AlF(CH₃)₂. The gas is bound as an adduct, by its Al to the surface's F. Once the gas had left, the ligand moved to another atom. Its own record lists a doubt.", "r²SCAN+rVV10": -2.34, "HSE06-D3(BJ)": -2.03, "rev-vdW-DF2": -1.99, "RPBE": -0.6, "ωB97M-V": -2.21}, {"member": "ZnF₂", "note": "F* + AlCl(CH₃)₂ → Cl* + AlF(CH₃)₂. The gas is bound as an adduct, by its Al to the surface's F. Its own record lists a doubt.", "r²SCAN+rVV10": -2.22, "HSE06-D3(BJ)": -1.97, "rev-vdW-DF2": -1.73, "RPBE": -0.29, "ωB97M-V": -2.1}], "agreement": {"margin": 0.03, "all methods but RPBE": {"on_each_member's_sign": {"agree": 3, "disagree": 0}, "on_each_pair's_order": {"agree": 2, "disagree": 0, "too_close_to_tell": 1}}, "all methods": {"on_each_member's_sign": {"agree": 3, "disagree": 0}, "on_each_pair's_order": {"agree": 1, "disagree": 2}}, "HSE06-D3(BJ) against r²SCAN+rVV10": {"on_each_member's_sign": {"agree": 3, "disagree": 0}, "on_each_pair's_order": {"agree": 2, "disagree": 0, "too_close_to_tell": 1}, "mean_difference": 0.18, "mean_absolute_difference_as_percent_of_the_mean_size": 8.9, "mean_absolute_difference_in_changes_between_members_as_percent_of_their_mean_size": 89.2}, "rev-vdW-DF2 against r²SCAN+rVV10": {"on_each_member's_sign": {"agree": 3, "disagree": 0}, "on_each_pair's_order": {"agree": 3, "disagree": 0}, "mean_difference": 0.377, "mean_absolute_difference_as_percent_of_the_mean_size": 17.3, "mean_absolute_difference_in_changes_between_members_as_percent_of_their_mean_size": 54.1}, "ωB97M-V against r²SCAN+rVV10": {"on_each_member's_sign": {"agree": 3, "disagree": 0}, "on_each_pair's_order": {"agree": 3, "disagree": 0}, "mean_difference": 0.103, "mean_absolute_difference_as_percent_of_the_mean_size": 4.7, "mean_absolute_difference_in_changes_between_members_as_percent_of_their_mean_size": 18.9}, "RPBE against r²SCAN+rVV10": {"on_each_member's_sign": {"agree": 3, "disagree": 0}, "on_each_pair's_order": {"agree": 1, "disagree": 2}, "mean_difference": 1.59, "mean_absolute_difference_as_percent_of_the_mean_size": 73.0, "mean_absolute_difference_in_changes_between_members_as_percent_of_their_mean_size": 224.3}}}, {"quantity": "the reaction energy, in eV", "methods_and_checks": ["A model of a step in thermal atomic layer etching. Materials and reagents are varied systematically, so this pair needn't be a known or workable etch. A star marks what is bound to the surface. Each gas is the one written molecule, though some would condense or form dimers, as those of Al and Ga do strongly. Plane-wave PAW DFT on slabs in the DFT code, with no zero-point terms. A learned potential proposed the structures, r²SCAN+rVV10 converged them, and any other method is a single point on those. This sort missed our check against the temperatures at which chlorosilanes begin to exchange Cl for F on fluoride powders, which tests only an order. Over 14 cases, the path's highest point over the free reagent in r²SCAN+rVV10 put 16 of 22 like pairs (73%) in the measured order, where the mark was 75% and chance gives 50%. No other reagent or sort of surface was tested. Si(CH₃)₄, which doesn't react, lay above SiCl₄ on 5 of the 5 fluorides that have both values, where the mark was 5 of 6. No single step's measured barrier was found. RPBE has no dispersion term, so can put a state that dispersion binds, as it does a large adsorbed molecule, far too high. The methods' agreement is therefore also counted without it. A search with twice the effort and another seed led DFT to a highest saddle or a product over 0.1 eV lower in 8 of 28 repeated cases (by up to 1.19 eV), and to another sort of outcome in 3. On bare oxides alone, it found a lower one in 4 of 7. "], "members": [{"member": "MgF₂", "note": "F* + AlCl(CH₃)₂ → Cl* + AlF(CH₃)₂. Once the gas had left, the ligand moved to another atom. A first search with the ligand held on the reacting atom put it 0.5 eV higher in r²SCAN+rVV10. Its own record lists a doubt.", "r²SCAN+rVV10": 0.13, "HSE06-D3(BJ)": 0.08, "rev-vdW-DF2": 0.17, "RPBE": 0.32, "ωB97M-V": 0.1}, {"member": "NiF₂", "note": "F* + AlCl(CH₃)₂ → Cl* + AlF(CH₃)₂. Once the gas had left, the ligand moved to another atom. A first search with the ligand held on the reacting atom put it 0.4 eV higher in r²SCAN+rVV10. Its own record lists a doubt.", "r²SCAN+rVV10": -0.57, "HSE06-D3(BJ)": -0.54, "rev-vdW-DF2": -0.7, "RPBE": -0.47, "ωB97M-V": -0.52}, {"member": "ZnF₂", "note": "F* + AlCl(CH₃)₂ → Cl* + AlF(CH₃)₂. The surface after is in the lowest form that was found with the ligand on that atom, and not the path's own. Its own record lists a doubt.", "r²SCAN+rVV10": -0.47, "rev-vdW-DF2": -0.53, "RPBE": -0.29, "HSE06-D3(BJ)": -0.45, "ωB97M-V": -0.5}], "agreement": {"margin": 0.03, "all methods but RPBE": {"on_each_member's_sign": {"agree": 3, "disagree": 0}, "on_each_pair's_order": {"agree": 2, "disagree": 0, "too_close_to_tell": 1}}, "all methods": {"on_each_member's_sign": {"agree": 3, "disagree": 0}, "on_each_pair's_order": {"agree": 2, "disagree": 0, "too_close_to_tell": 1}}, "HSE06-D3(BJ) against r²SCAN+rVV10": {"on_each_member's_sign": {"agree": 3, "disagree": 0}, "on_each_pair's_order": {"agree": 3, "disagree": 0}, "mean_difference": 0.0, "mean_absolute_difference_as_percent_of_the_mean_size": 8.5, "mean_absolute_difference_in_changes_between_members_as_percent_of_their_mean_size": 11.4}, "rev-vdW-DF2 against r²SCAN+rVV10": {"on_each_member's_sign": {"agree": 3, "disagree": 0}, "on_each_pair's_order": {"agree": 3, "disagree": 0}, "mean_difference": -0.05, "mean_absolute_difference_as_percent_of_the_mean_size": 19.7, "mean_absolute_difference_in_changes_between_members_as_percent_of_their_mean_size": 24.3}, "ωB97M-V against r²SCAN+rVV10": {"on_each_member's_sign": {"agree": 3, "disagree": 0}, "on_each_pair's_order": {"agree": 2, "disagree": 0, "too_close_to_tell": 1}, "mean_difference": -0.00333, "mean_absolute_difference_as_percent_of_the_mean_size": 9.4, "mean_absolute_difference_in_changes_between_members_as_percent_of_their_mean_size": 11.4}, "RPBE against r²SCAN+rVV10": {"on_each_member's_sign": {"agree": 3, "disagree": 0}, "on_each_pair's_order": {"agree": 3, "disagree": 0}, "mean_difference": 0.157, "mean_absolute_difference_as_percent_of_the_mean_size": 40.2, "mean_absolute_difference_in_changes_between_members_as_percent_of_their_mean_size": 12.9}}}]}